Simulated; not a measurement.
{"formula": "Cs4Bi2CdCl12", "space_group": "R-3m", "property": "band gap", "method": {"name": "HSE06, without phonons or spin–orbit coupling, but for the values that name the coupling", "program": "dft", "known_error": "In our tests on 56 compounds of Tl, Pb or Bi, HSE06 without spin–orbit coupling missed the measured gap by 0.5 eV on average, and was usually too wide."}, "notes": ["Whether the gap is direct is left open, since the calculated cell is nearly 2 copies of a smaller one, whose bands it folds together.", "The change that spin–orbit coupling makes to the gap is from HSE06 made self-consistent with it.", "In our tests on 16 gaps under 4 eV, HSE06 with the coupling was 0.2 eV narrower than measured on average, and it can be 1 eV narrower in an ionic crystal."], "structure": {"cell": {"a": 7.524, "c": 37.013}, "sites": [["Cs", "6c", 0, 0, 0.1258], ["Cs", "6c", 0, 0, 0.3765], ["Bi", "6c", 0, 0, 0.2454], ["Cd", "3a", 0, 0, 0], ["Cl", "18h", 0.1624, 0.8376, 0.9595], ["Cl", "18h", 0.166, 0.834, 0.2073]], "relaxed_in": "r²SCAN+rVV10", "starting_structure": "a calculated one from the Open Quantum Materials Database"}, "values": {"band_gap_eV": 3.86, "gap_type": null, "least_direct_gap_eV": null, "band_gap_with_spin_orbit_eV": 3.41}, "measured": ["Measured: optical gap 3.33 eV (powder, diffuse reflectance).", "Measured: optical gap 3.2 eV (powder, diffuse reflectance)."], "ground_state": {"method": "r²SCAN+rVV10", "program": "dft", "energy_above_hull_meV_per_atom": 0, "band_gap_eV": 3.34, "band_gap_with_spin_orbit_eV": 2.9, "magnetic_order": "none"}, "run_times": {"this_property": ["HSE06 single point with band energies (19 atoms, 16 k-points, bands at 2 k-points): 31 s on 16 vCPUs (AMD EPYC).", "HSE06 single point (19 atoms, 16 k-points): 18 s on 16 vCPUs (AMD EPYC).", "HSE06+SOC single point (19 atoms, 16 k-points): 65 s on 32 vCPUs (AMD EPYC).", "Together these used 48 vCPU-minutes."]}}